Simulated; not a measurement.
{"formula": "Ba2CaCu2HgO6", "space_group": "P4/mmm", "property": "electric field gradients and quadrupole couplings", "method": {"name": "r²SCAN+U (U = 3 eV on Cu)", "program": "dft", "known_error": "These runs use the DFT code's usual PAW data, as the ground state did."}, "notes": ["The gradients are for atoms at rest. Vzz is the tensor's principal value of largest size. A coupling is the size of eQVzz/h, for the isotope's tabulated quadrupole moment Q (Stone, IAEA, INDC(NDS)-0833, 2021). A site's number counts its element's sites in the structure's order.", "Spin–orbit coupling is left out, which can move the gradients at and beside Hg. In our tests it moved some heavy elements' by next to nothing, and Bi's in Bi₂Se₃ by over half.", "We haven't compared a gradient at Hg with measurement, so the known error doesn't cover it.", "The gradients are those of the magnetic state, whose order, uneven filling of the orbitals or slight distortion can give a site a gradient or an asymmetry that the structure's symmetry forbids. Where it makes a site's atoms differ, the largest is given. An NQR line leaves out the hyperfine field of that order, which would split it.", "The remaining notes are on the crystal's structure and ground state.", "In our tests on ten oxides and oxychlorides of divalent Cu, the gap in r²SCAN with a U missed measured ones by 0.4 eV on average, and was from 1.0 too narrow to 0.4 too wide.", "r²SCAN+U can choose the wrong magnetic order, or give one to a crystal that really has none."], "caution": "The crystal's structure or ground state is in some doubt; see the notes after the results.", "values": {"sites": {"Ba": {"Vzz_1e21_V_per_m2": 4.8, "asymmetry": 0.0, "isotope": "137Ba", "quadrupole_coupling_size_MHz": 27.4, "highest_NQR_line_MHz": 13.7}, "Ca": {"Vzz_1e21_V_per_m2": -1.13, "asymmetry": 0.0, "isotope": "43Ca", "quadrupole_coupling_size_MHz": 1.11, "highest_NQR_line_MHz": 0.238}, "Cu": {"Vzz_1e21_V_per_m2": -4.07, "asymmetry": 0.0, "isotope": "63Cu", "quadrupole_coupling_size_MHz": 21.6, "highest_NQR_line_MHz": 10.8}, "Hg": {"Vzz_1e21_V_per_m2": -79.1, "asymmetry": 0.0, "Vzz_axis": "along c (towards a neighbouring O)", "isotope": "201Hg", "quadrupole_coupling_size_MHz": 740, "highest_NQR_line_MHz": 370}, "O1": {"Vzz_1e21_V_per_m2": 14.2, "asymmetry": 0.0, "isotope": "17O", "quadrupole_coupling_size_MHz": 8.79, "highest_NQR_line_MHz": 2.64}, "O2": {"Vzz_1e21_V_per_m2": 11.0, "asymmetry": 0.42, "isotope": "17O", "quadrupole_coupling_size_MHz": 6.83, "highest_NQR_line_MHz": 1.98}}}, "structure": {"cell": {"a": 3.874, "c": 12.791}, "sites": [["Ba", "2g", 0, 0, 0.2704], ["Ca", "1a", 0, 0, 0], ["Cu", "2h", 0.5, 0.5, 0.1178], ["Hg", "1d", 0.5, 0.5, 0.5], ["O", "2h", 0.5, 0.5, 0.3457], ["O", "4i", 0, 0.5, 0.1215]], "relaxed_in": "r²SCAN+U (U = 3 eV on Cu)", "starting_structure": "a calculated one from the Materials Project"}, "ground_state": {"method": "r²SCAN+U", "program": "dft", "energy_above_hull_meV_per_atom": 2, "magnetic_order": "antiferromagnetic"}, "notes_on_the_results": {"notes": ["The remaining notes are on the crystal's structure and ground state.", "The electrons with a U may settle in several states, and this is the lowest that a search found in this cell."]}, "run_times": {"this_property": ["r²SCAN+U single point with electric field gradients (24 atoms, 100 k-points, spin-polarised): 1.9 min on 4 vCPUs (Intel Xeon)."]}}